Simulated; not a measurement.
{"film": "amorphous In–Zn oxide (In:Zn = 2:1)", "defect": "one added H", "method": "Plane-wave PAW DFT in VASP 6.6.1, with the potentials In_d, Ga_d_GW, Zn, O and H, at 450 eV, in a periodic amorphous cell of about 72 metal atoms, made self-consistent at the one k-point (¼, ¼, ¼). Each run begins with a rough one in PBEsol, which in a charged cell gives a BRMIX warning, as it starts from neutral atoms. Every run is a single point at a structure that r²SCAN relaxed in our DFT code, in a cell that a learned potential had quenched. A defect's structure is a minimum from a search about one site. It needn't be the lowest there, nor its charge the stable one. The cell has one defect for about 100 O, and a uniform background cancels any charge. Its O are matched to the perfect film's by the least movement, which also names any vacant site, and a distance from the defect is from the nearest of that site and its H. r²SCAN and LAK are meta-GGAs, and HSE06 is a screened hybrid. A quadrupole coupling, as NMR sees it, is C_Q = eQV_zz/h, where V_zz is the largest principal value in size of the electric field gradient at the nucleus, with the atoms at rest and no spin. η is that tensor's asymmetry, from 0 to 1, and near 1 the sign of C_Q means little. Q is 2.85783 for ²H, −25.58 for ¹⁷O, 772 for ¹¹⁵In, 107 for ⁷¹Ga and 122 for ⁶⁷Zn, in mb (Pyykkö, Mol. Phys. 116, 1328, 2018), the last good to 8%. The cores are frozen, so their polarisation is left out. The atoms described are any H, any hydroxyl's O, the nearest metal to any H on metal and, where electrons are trapped, the nearby metal or pair of metals whose spheres gain most s electrons in r²SCAN. Beside an H, those must also match the metals that hold the electrons in our DFT code. If that leaves no O or no metal, the most changed one is added, which is that within 4 Å whose 1s level the defect moves most, up or down. In, Ga and Zn count as bonded to O within 2.65, 2.35 and 2.5 Å, and to H within 2.45, 2.2 and 2.25, and H to O within 1.3.", "film's_making": "The film is modelled by 8 cubic, periodic and stoichiometric cells of 168 atoms, with no surface and no hydrogen of their own. A learned potential cooled each from a melt, at 30 K/ps from 1,900 to 700 K, at no pressure. Most compositions were cooled more slowly, but those like this one then tend to crystallise. r²SCAN relaxed the cells to zero pressure, though a cube keeps a shear stress of about 1 GPa, and aged them: it put a vacancy (neutral, and +2) or a proton at each O, or a hydride beside each metal atom, relaxed, undid that and relaxed again, and kept any form that was over 0.04 eV lower with no O–O or metal–metal bond. A wider search can still find lower ones. A sputtered or ALD film isn't made so, and its structure may differ.", "known_errors": "Against PySCF's r²SCAN with all electrons in 11 small molecules, the gradients at In, Ga and Zn were on average 10 to 12% too small with the usual potentials, and 2 to 4% with semicore ones, which free the next s and p shells. With either they were about 4% too small at O, and 3% too large at H. In four cells of amorphous InGaZnO₄, semicore potentials raised In's by 10%, Ga's by 9% and Zn's by 4%. No value here is corrected for that. In five defects' cells with the usual potentials, a cutoff of 600 eV or four k-points moved an element's in r²SCAN by under 1% on average. No larger cell was tried, and no second code has repeated a film.", "lab_check": "Against seven measured couplings of Zn, Ga and O in crystalline oxides and hydroxides, r²SCAN's median miss was 20%, which misses our bar of 15%, LAK's 20% and HSE06's 18%. r²SCAN's were 20 to 26% too small at three Ga, 43% at the one Zn, and up to 17% too large at three O. With semicore potentials, which we tried afterwards, its median miss was 18%. We found none at In or H, or in a film.", "series": "Quadrupole couplings: added H atoms in amorphous In–Zn oxide (In:Zn = 2:1)", "cell": {"name": "cell 2, site 93", "atoms_with_no_defect": "In48 Zn24 O96", "side_Å": 13.0, "film's_density_g/cm³": 6.48}, "charge": "−1", "hydrogen_is": "H on metal", "atoms_within_4_Å_of_the_defect_or_described_below,_by_their_numbers_in_this_cell,_xyz_in_Å": "H 168: 0.00 0.00 0.00; In 30: -0.84 1.02 -1.38; In 45: 1.85 0.48 0.16; O 86: -1.72 1.66 0.57; O 159: 1.28 1.01 -1.91; O 131: 1.20 0.29 2.19; O 134: -1.72 -1.09 -1.66; O 74: 0.54 -2.58 0.75; O 145: 2.40 -1.27 -1.02; In 9: -0.54 -2.74 -0.98; In 2: 0.13 2.09 2.23; O 93: 1.73 2.64 0.91; O 130: -0.30 3.19 -0.97; In 41: -3.04 0.36 1.39; O 81: -2.21 -1.17 2.41; Zn 66: 2.19 -2.94 -0.19; In 31: 1.80 -0.69 -3.14; O 156: 0.46 -2.47 -2.90; O 90: 3.89 0.75 0.21", "about_this_form": ["This form is a minimum in r²SCAN, but not in HSE06. Relaxing it in HSE06 in our DFT code led to another structure, with a move of 0.6 Å. All values here, HSE06's included, are at r²SCAN's structure.", "This form came from a search for H on metal, which usually isn't the lowest at this charge: in r²SCAN a hydroxyl beside a metal–metal bond is often lower."], "nuclei": [{"nucleus": "²H of atom 168", "is": "an H on metal", "neighbours_(and_how_many_O_each_metal_has)": "In at 1.91 Å (5 O), In at 1.92 Å (5 O); nearest O at 2.46 and 2.51 Å", "C_Q_MHz": {"r²SCAN": 0.037, "LAK": 0.038, "HSE06": 0.038}, "η": {"r²SCAN": 0.64, "LAK": 0.61, "HSE06": 0.65}}, {"nucleus": "¹⁷O of atom 159", "is": "the most changed O within 4 Å", "neighbours_(and_how_many_O_each_metal_has)": "Zn at 1.97 Å (4 O), In at 2.16 Å (7 O), In at 2.18 Å (5 O), In at 2.21 Å (5 O)", "from_the_defect_Å": 2.51, "in_the_perfect_film": "Zn at 2.10 Å (4 O), In at 2.12 Å (5 O), In at 2.13 Å (5 O), In at 2.23 Å (6 O)", "moved_from_there_Å": 0.29, "in_the_perfect_film_in_r²SCAN": {"C_Q_MHz": 3.02, "η": 0.56}, "C_Q_MHz": {"r²SCAN": 1.4, "LAK": 1.36, "HSE06": 1.44}, "η": {"r²SCAN": 0.4, "LAK": 0.44, "HSE06": 0.31}}, {"nucleus": "¹¹⁵In of atom 30", "is": "the nearest metal to an H on metal", "neighbours": "O at 2.12, 2.18, 2.23, 2.28 and 2.30 Å; H at 1.91 Å; nearest metal In at 3.15 Å", "from_the_defect_Å": 1.91, "in_the_perfect_film": "O at 2.09, 2.12, 2.17, 2.19 and 2.29 Å; nearest metal Zn at 3.21 Å", "moved_from_there_Å": 0.23, "in_the_perfect_film_in_r²SCAN": {"C_Q_MHz": -110, "η": 0.34}, "C_Q_MHz": {"r²SCAN": -225, "LAK": -228, "HSE06": -240}, "η": {"r²SCAN": 0.23, "LAK": 0.23, "HSE06": 0.23}}], "other_atoms_within_4_Å": {"columns": "the atom (and its neighbours), its distance from the defect in Å, C_Q in MHz in the perfect film in r²SCAN, the same here in r²SCAN, LAK and HSE06, and η here in r²SCAN", "rows": ["In 45 (5 O and 1 H, was 5 O) 1.92 179 257 256 271 0.54", "O 86 (In4) 2.46 1.45 -2.08 -1.88 -2.29 0.63", "O 131 (In3) 2.52 3.93 3.62 3.36 3.78 0.16", "O 134 (In2Zn2) 2.62 -3.60 -2.69 -2.57 -2.87 0.40", "O 74 (InZn2) 2.74 -4.97 -5.17 -4.98 -5.42 0.80", "O 145 (In3Zn) 2.90 -0.90 -0.99 -0.95 -0.94 0.64", "In 9 (5 O) 2.97 -138 -142 -141 -153 0.92", "In 2 (6 O) 3.06 301 336 333 350 0.59", "O 93 (In4) 3.28 2.14 2.66 2.56 2.75 0.59", "O 130 (In4) 3.35 -1.74 -1.59 -1.50 -1.70 0.58", "In 41 (4 O) 3.36 -205 -232 -229 -245 0.09", "O 81 (In3) 3.47 5.31 5.41 4.95 5.74 0.31", "Zn 66 (4 O) 3.67 21.1 22.3 22.7 22.9 0.57", "In 31 (7 O, was 6 O) 3.69 -208 -200 -199 -210 0.45", "O 156 (In3Zn) 3.84 2.30 -2.61 -2.43 -2.78 0.77", "O 90 (In3, was In4) 3.97 -2.02 -2.42 -2.19 -2.59 0.04"]}, "run_times": ["r²SCAN ground state, with core levels and field gradients, in VASP, 2 runs (168 to 169 atoms): 423 to 731 s each on 16 vCPUs (AMD EPYC).", "LAK ground state, with core levels and field gradients, in VASP (169 atoms): 817 s on 16 vCPUs (Intel Xeon).", "HSE06 ground state, with core levels and field gradients, in VASP (169 atoms): 2,640 s on 16 vCPUs (AMD EPYC)."]}